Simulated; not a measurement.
{"formula": "Ag2GeS3", "space_group": "Cc", "property": "point defect", "of": {"defect": "Ge vacancy"}, "method": {"name": "HSE06 supercell at one k-point, with the atoms held where r²SCAN left them after a search in PBEsol, and corrected for its size", "program": "VASP 6.6.1, with our DFT code for the band gap and the permittivities, and pydefect 0.10.1 for the correction"}, "notes": ["Only the nearest neighbours are listed, so longer bonds may be left out.", "The remaining notes are on the crystal's structure and ground state.", "r²SCAN puts Cu's and Ag's filled d levels too high, so such a compound's gap is typically 0.6 to 1.1 eV too narrow, and can close."], "caution": "Some of these results are doubtful; see the notes after them.", "structure": {"cell": {"a": 6.739, "b": 12.371, "c": 6.639, "beta": 105.44}, "sites": [["Ag", "4a", 0, 0.0971, 0], ["Ag", "4a", 0.0213, 0.2593, 0.5112], ["Ge", "4a", 0.4751, 0.0804, 0.4801], ["S", "4a", 0.1058, 0.4334, 0.3427], ["S", "4a", 0.1252, 0.2753, 0.9027], ["S", "4a", 0.1406, 0.0812, 0.3997]], "relaxed_in": "r²SCAN", "starting_structure": "a calculated one from the Open Quantum Materials Database"}, "values": {"host_band_gap_eV": 1.54, "stable_charges": [0, -2], "further_charges_may_be_stable": true, "transition_levels": [{"charges": "0/-2", "above_valence_band_eV": 1.22, "below_conduction_band_eV": 0.32}]}, "ground_state": {"method": "r²SCAN", "program": "our DFT code", "energy_above_hull_meV_per_atom": 7, "magnetic_order": "none"}, "notes_on_the_results": {"notes": ["Charges from +2 to −4 were calculated, in a supercell of 48 atoms whose images lie 10.3 Å apart. There, at one mean-value k-point, away from Γ, VASP relaxed 55 defect structures with PBEsol, and then, with r²SCAN, the best at each charge that the defect held. A relaxation stops, often at its first step in the second functional, once it is predicted to gain under 4 meV more in the first or 8 meV in the second, and that gain is counted. One that runs out of steps may have up to 50 meV left. The size correction (after Kumagai and Oba) uses a static permittivity taken as 9.9 to 11.6 by axis. In our DFT code's perturbation theory with r²SCAN a polar vibration is too near zero in frequency to fix the permittivity, and that vibration is taken as real and very soft.", "VASP then ran HSE06 on five of the defect's structures and on the perfect cell, with the atoms held. Those are the states that were stable in r²SCAN or might become so, and the hybrid hasn't tested any other charge. The valence-band top is the perfect cell's highest level, moved by r²SCAN's step from its k-point to the true top, and the gap of 1.5 eV is HSE06's by our DFT code.", "As the Fermi level rises through the gap, the defect's charge goes from 0 to −2. (0/−2) lies 1.22 eV above the valence-band top and 0.32 eV below the conduction-band bottom. It takes more than one electron at once, but there the charge −1 lies 0.07 eV higher, so near that a negative U isn't shown. No positive state was found to be stable in the gap (though the crossing (+1/0) lies only 0.09 eV inside the valence band).", "Counting from the valence-band top, the study from r²SCAN's energies, in the same gap, has (+1/0) at 0.14 eV; (0/−1) at 0.89 eV; (−1/−2) at 1.32 eV.", "At a charge of −2, one Ag atom nearby moves 1.6 Å towards the site, and then has 4 S at 2.48 to 3.01 Å and 1 Ag at 2.99 Å, and two S have formed a bond of 2.11 Å. At a charge of 0, one S atom nearby moves 2.0 Å, into the empty site, and then has 2 S at 2.08 Å.", "At a charge of +2, +1, 0, −1, −2 and −4 at least one starting structure didn't settle, or rearranged the whole cell, and is left out. At a charge of −2 or above, the vacancy's holes can bond the anions around it in many ways. So further starting structures brought those anions together, or moved one towards the empty site. The most promising new structures, if any, were also relaxed in r²SCAN, and count where it finds them clearly lower. A still lower one isn't ruled out.", "The remaining notes are on the crystal's structure and ground state.", "Started from a learned potential's guess instead, DFT relaxes the crystal into another form, with space group Cc and 21.77 Å³ per atom, which is 7 meV per atom lower.", "The crystal lies 7 meV per atom above another structure of this formula, one from our own calculations in space group Cc too but with its atoms arranged differently."], "on_the_method": {"known_error": "This sort of defect wasn't checked systematically, but donors' levels deeper than 0.1 eV were 0.3 eV from measured ones on average, and anion vacancies' 0.5 eV."}}, "run_times": {"this_property": ["Our DFT code, r²SCAN single point (12 atoms, 36 k-points): 12 s on 4 vCPUs (AMD EPYC).", "Our DFT code, HSE06 single point with band energies (12 atoms, 4×4×4 k-mesh, bands at 1 k-point): 2.1 min on 16 vCPUs (AMD EPYC).", "Our DFT code, r²SCAN single point with band energies (12 atoms, 80 k-points, bands at 4 k-points): 18 s on 4 vCPUs (AMD EPYC).", "Our DFT code, r²SCAN DFPT Γ-point phonons, permittivity and Born charges with their ground state (12 atoms, 96 k-points, 8×8×8 k-mesh for the density and further k-points of its own for the field's response): 4.8 min on 16 vCPUs (AMD EPYC).", "pydefect, finite-size charge corrections, 57 runs: 2 to 4 s each on 4 vCPUs, summing to 2.3 min.", "Its runs, timed or not, include those on the perfect crystal, and the semilocal search for the defect's structures."]}}